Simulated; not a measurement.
{"formula": "BaPt2S3", "space_group": "P4_12_12", "property": "surface energy and band edges", "of": {"face": "(0 0 1)", "terminations": ["2 Pt, with BaS3 at 1.55 Å beneath it as cut", "BaS3, with 2 Pt at 1.55 Å beneath it as cut"]}, "method": {"name": "r²SCAN on a slab", "program": "dft"}, "notes": ["The cut breaks 8.6 Pt–S (2.30 to 2.35 Å) and 4.3 Ba–S (3.19 Å) bonds per nm², for the two new faces together.", "The slab's two sides differ, so its energy and stress are their means, and any pair of numbers is in the order of the terminations.", "The slab is bare and stoichiometric. A learned potential (PET-OMat) chose its cut.", "The values leave out spin–orbit coupling.", "The remaining notes are on the crystal's structure and ground state.", "The gap in r²SCAN is typically 20 to 30% too narrow, by our tests."], "caution": "Some of these results are doubtful; see the notes after them.", "values": {"mean_surface_energy_J_per_m2": null, "ionisation_energy_eV": null, "electron_affinity_eV": null}, "structure": {"cell": {"a": 6.815, "c": 12.387}, "sites": [["Ba", "4a", 0.1768, 0.1768, 0], ["Pt", "8b", 0.0062, 0.25, 0.3749], ["S", "4a", 0.7444, 0.7444, 0], ["S", "8b", 0.165, 0.256, 0.7461]], "relaxed_in": "r²SCAN", "starting_structure": "a measured one from the Crystallography Open Database", "slab": {"atoms": 48, "thickness_A": 24.8, "surface_cell": {"a": 6.82, "b": 6.82, "gamma": 90.0}}}, "ground_state": {"method": "r²SCAN", "program": "dft", "energy_above_hull_meV_per_atom": 0, "magnetic_order": "none"}, "notes_on_the_results": {"notes": ["As cut, the slab has an electric field inside, from a polar cut or from charge that passes between its sides, and it wasn't relaxed. Another termination of this face needn't have one. Such a field tilts a slab's levels, and makes its energy depend on its thickness. So its figures are unreliable, and none is given as a value."], "on_the_method": {"known_error": "None applies, since it gives no value."}}, "run_times": {"this_property": ["The learned potential PET-OMat, first guess at the structure, which DFT may not use (24 atoms): 9 s on 4 vCPUs (AMD EPYC).", "The learned potential PET-OMat, screening and relaxations of candidate slabs, 3 runs (at most 128 atoms): from 68 s (1 face) to 8.0 min (12 faces) on 16 vCPUs (Intel Xeon), summing to 11 min.", "r²SCAN single point, 27 runs: from 17 s (24 atoms, 9 k-points, cell with vacuum) to 9.3 min (144 atoms, 16 k-points, cell with vacuum) on 16 vCPUs (AMD EPYC), summing to 47 min.", "r²SCAN single point, 3 runs (24 atoms): from 31 s (75 k-points) to 36 s (30 k-points) on 4 vCPUs (AMD EPYC), summing to 1.7 min.", "r²SCAN relaxation in a fixed cell, 13 runs (cell with vacuum): from 49 s (24 atoms, 9 k-points, 11 steps) to 4.2 min (72 atoms, 18 k-points, 8 steps) on 16 vCPUs, summing to 24 min.", "r²SCAN single point with band energies, 4 runs (cell with vacuum): from 3.5 min (48 atoms, 64 k-points, bands at 20 k-points) to 4.9 min (72 atoms, 40 k-points, bands at 14 k-points) on 16 vCPUs (AMD EPYC), summing to 16 min.", "r²SCAN single point with band energies, 2 runs (24 atoms, bands at 1 k-point): 18 s (18 k-points) and 21 s (32 k-points) on 4 vCPUs (AMD EPYC).", "HSE06 single point with band energies (24 atoms, 32 k-points, bands at 3 k-points): 64 s on 32 vCPUs (AMD EPYC).", "HSE06 single point, 4 runs (cell with vacuum): from 60 s (24 atoms, 9 k-points) to 4.2 min (48 atoms, 6 k-points) on 16 vCPUs (AMD EPYC), summing to 12 min.", "Together these used 30 vCPU-hours.", "These runs were for 8 cuts of its faces together."]}}